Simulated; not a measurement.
{"formula": "CeCu5Au", "space_group": "Pnma", "property": "a calculation that gave no result", "of": {"calculation": "a calculation of field gradients", "settings": {"element": "Au", "spin_orbit": false}}, "method": {"name": "a calculation of field gradients, for the crystal as relaxed in r²SCAN", "program": "dft"}, "notes": ["The remaining notes are on the crystal's structure and ground state.", "r²SCAN leaves the 4f electron of trivalent Ce at the Fermi level, which can make an insulator a metal. A partly filled 4f shell has several states in r²SCAN, and a calculation can end in one that is up to 0.1 eV per atom above the lowest.", "r²SCAN can give a metal moments that are too large, or that the real one lacks, and can choose the wrong order."], "structure": {"cell": {"a": 8.202, "b": 5.019, "c": 10.337}, "sites": [["Ce", "4c", 0.2393, 0.25, 0.0641], ["Cu", "4c", 0.0881, 0.25, 0.5158], ["Cu", "4c", 0.185, 0.25, 0.7462], ["Cu", "4c", 0.4452, 0.25, 0.6083], ["Cu", "8d", 0.0655, 0.0003, 0.3131], ["Au", "4c", 0.3587, 0.25, 0.3631]], "relaxed_in": "r²SCAN", "starting_structure": "a measured one from the Crystallography Open Database"}, "ground_state": {"method": "r²SCAN", "program": "dft", "energy_above_hull_meV_per_atom": 0, "magnetic_order": "antiferromagnetic"}, "notes_on_the_results": {"notes": ["It was stopped before it finished."]}, "run_times": {"this_calculation": ["r²SCAN single point with electric field gradients, with its SCF unconverged, 2 runs (56 atoms, spin-polarised, 800 eV cutoff): 3.3 h (128 k-points) and 3.4 h (60 k-points) on 32 vCPUs (Intel Xeon).", "r²SCAN single point with electric field gradients, out of memory (56 atoms, 128 k-points, spin-polarised, 800 eV cutoff): 9 s on 16 vCPUs (Intel Xeon).", "r²SCAN single point with electric field gradients, out of memory (56 atoms, 128 k-points, spin-polarised, 800 eV cutoff): 3 s on 32 vCPUs (Intel Xeon).", "Together these used 216 vCPU-hours."]}}